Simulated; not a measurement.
{"formula": "La7BiSb2N2", "space_group": "I4/mmm", "property": "Mössbauer parameters", "of": {"nucleus": "121Sb"}, "method": {"name": "r²SCAN+rVV10", "program": "dft", "known_error": "In our tests its isomer shifts missed 16 measured ones by 0.5 mm/s on average, and its quadrupole couplings missed 83 measured ones of various elements, three of them Sb's, by 10% in the median."}, "notes": ["The parameters are for atoms at rest. Velocities are for the γ ray of 37.13 keV. The coupling is eQVzz, for the ground level's tabulated quadrupole moment Q of −543 mb (Stone, IAEA, INDC(NDS)-0833, 2021).", "The isomer shift is against InSb, from the density at the nucleus by a straight line that is fitted to the measured shifts of 16 sites. In our tests that line put InSb itself at +0.47 mm/s, and not at zero. How well it ranks similar crystals hasn't been tested.", "Spin–orbit coupling is left out, which can move the gradients at and beside Bi and Sb. In our tests it moved some heavy elements' by next to nothing, and Bi's in Bi₂Se₃ by over half."], "structure": {"cell": {"a": 5.022, "c": 26.704}, "sites": [["La", "2a", 0, 0, 0], ["La", "4e", 0, 0, 0.1934], ["La", "8g", 0, 0.5, 0.0915], ["Bi", "2b", 0, 0, 0.5], ["Sb", "4e", 0, 0, 0.3189], ["N", "4e", 0, 0, 0.1021]], "relaxed_in": "r²SCAN+rVV10", "starting_structure": "a calculated one from the Alexandria database"}, "values": {"sites": {"Sb": {"isomer_shift_mm_per_s": 1.41, "quadrupole_coupling_mm_per_s": 2.81, "Vzz_1e21_V_per_m2": -6.41, "asymmetry": 0, "Vzz_axis": "along c (towards a neighbouring La)"}}}, "ground_state": {"method": "r²SCAN+rVV10", "program": "dft", "energy_above_hull_meV_per_atom": 49, "magnetic_order": "none"}, "notes_on_the_results": {"notes": ["By Löwdin's projections, Sb's valence shell holds 1.56 s and 3.93 p electrons, of which the p orbital along the axis of Vzz holds 1.33 electrons, and the two across it 1.30 each on average. These counts move charge from anions to cations, so they compare only between sites with like neighbours, and to about 0.03 electron. In our tests an imbalance of under 0.2 electron followed the gradient poorly. In a few test crystals an s electron was worth about −19 mm/s of shift, and a p electron +1."]}, "run_times": {"this_property": ["r²SCAN+rVV10 single point with electric field gradients (12 atoms, 675 k-points): 18 s on 16 vCPUs (AMD EPYC).", "r²SCAN+rVV10 single point with electric field gradients (12 atoms, 256 k-points): 38 s on 4 vCPUs (AMD EPYC).", "r²SCAN+rVV10 single point (12 atoms, 256 k-points): 54 s on 4 vCPUs (AMD EPYC).", "Together these used 11 vCPU-minutes."]}}